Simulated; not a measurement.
{"formula": "CdBiSb", "space_group": "P3m1", "property": "orbital make-up of the electronic states", "method": {"name": "r²SCAN+rVV10, with Löwdin's projections of the states", "program": "our DFT code", "known_error": "In our tests on 61 crystals, our DFT code and VASP agreed within 0.05 eV on a centre and 1 point on a share nine times in ten, but another choice of orbitals often changes a share by 10 to 60% of itself, and typically moves a centre by 0.1 eV, or by 0.3 for an early metal's d and 0.7 for a metal's p."}, "notes": ["Our DFT code projects the states on free atoms' orbitals, made orthogonal by Löwdin's method, and our own script averages over energy, so counts and shares are approximate.", "A shell's centre is the mean energy of the middle 80% of its filled states, over all its element's atoms, and its marks are the means around their 10% and 90% points. Its count includes its share of the bonds, so a formally empty shell has one too.", "In our tests against measurement (in arXiv:1505.05245 and arXiv:2007.11150), r²SCAN put the d states of Zn and Cd 1.6 to 3.2 eV too high.", "Energies are from the Fermi level, and states are counted down to −17 eV. A shell may have gaps between its marks, so its centre is a mean and needn't be a level. Weight in a distant band can pull a mark far out, and the centre too.", "Densities of states are of both spins, and are converged to about 5%, except beside narrow peaks and in dips. Those at the Fermi level are averaged over about 0.1 eV, so beside a steep edge they take in its tail.", "The rest of the states lies in shells that aren't named, such as most elements' outer s, or in no orbital, as between the atoms. Most metals' empty p shells aren't projected on, so their neighbours' counts and shares take in part of that weight.", "These states are calculated without spin–orbit coupling, which would split Bi 6p and Sb 5p."], "structure": {"cell": {"a": 4.304, "c": 5.445}, "sites": [["Cd", "1a", 0, 0, 0], ["Bi", "1b", "1/3", "2/3", 0.3543], ["Sb", "1c", "2/3", "1/3", 0.6916]], "relaxed_in": "r²SCAN+rVV10", "starting_structure": "a calculated one from the Alexandria database"}, "values": {"filled_shells": {"Cd 4d": {"electrons_per_atom": 10.0, "centre_eV": -9.17, "lower_mark_eV": -9.6, "upper_mark_eV": -8.8}, "Bi 6s": {"electrons_per_atom": 1.9, "centre_eV": -11.16, "lower_mark_eV": -12.5, "upper_mark_eV": -6.1}, "Bi 6p": {"electrons_per_atom": 3.3, "centre_eV": -2.93, "lower_mark_eV": -7.0, "upper_mark_eV": -0.7}, "Sb 5s": {"electrons_per_atom": 1.8, "centre_eV": -9.25, "lower_mark_eV": -11.8, "upper_mark_eV": -4.6}, "Sb 5p": {"electrons_per_atom": 3.6, "centre_eV": -2.87, "lower_mark_eV": -6.7, "upper_mark_eV": -0.8}}, "states_at_the_fermi_level_per_eV_per_atom": 0.41, "mean_states_per_eV_per_atom_in_ranges_from_the_fermi_level": {"−1.5 to 0 eV": 0.45, "−0.3 to 0 eV": 0.38, "0 to 0.3 eV": 0.46, "0 to 1.5 eV": 0.53}, "shares_at_the_fermi_level_percent": {"Sb 5p": 38, "Bi 6p": 38, "Sb 5s": 3, "Bi 6s": 3, "Cd 4d": 1, "the rest": 18}, "states_at_the_fermi_level_per_eV_per_atom_of_its_element": {"Cd 4d": 0.007, "Bi 6s": 0.032, "Bi 6p": 0.46, "Sb 5s": 0.043, "Sb 5p": 0.47}}, "ground_state": {"method": "r²SCAN+rVV10", "program": "our DFT code", "energy_above_hull_meV_per_atom": 123, "magnetic_order": "none"}, "notes_on_the_results": {"notes": ["Within 1.5 eV of the Fermi level the density of states, per eV and atom and averaged over about 0.1 eV, is highest (0.66) at +1.20 eV. Within 1.5 eV of the Fermi level it is lowest (0.35) at −0.45 eV."]}, "run_times": {"this_property": ["Our DFT code, r²SCAN+rVV10 single point with density of states (3 atoms, 700 k-points, 3,888-point k-mesh for the density of states): 40 s on 4 vCPUs (AMD EPYC)."]}}